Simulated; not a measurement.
{"formula": "UN", "space_group": "Fm-3m", "property": "relaxed structure and ground state", "method": {"name": "optB88-vdW", "program": "VASP 6.6.1", "in_general": "The crystal is relaxed with density functional theory in VASP, a plane-wave PAW code, using optB88-vdW, a nonlocal van der Waals functional, with spin. DFT starts from a learned potential's guess (PET-MAD or PET-OMat) where that lies near the starting structure, and from the starting structure too where the guess goes far. A few collinear magnetic orders are tried wherever a moment survives, and the relaxation keeps the starting symmetry unless such an order lowers it. All this is at 0 K, for perfectly ordered crystals, without zero-point energy, spin–orbit coupling or a Hubbard U. VASP gives the energies, forces and stresses, and our own optimiser moves the atoms and the cell, with the stress corrected for the finite cutoff.", "caveats": ["The moments on uranium are the spins alone, without the orbital moment, which opposes the spin and is usually as large or larger. The real moments on uranium, and their order, may be quite different, and in many such metals they vanish.", "Spin–orbit coupling, which is left out, splits the 5f bands of uranium, and DFT can miss strong correlation in them, so the real states at the Fermi level may be quite different.", "A partly filled f shell can have several states, which VASP didn't search, so this one may not be the lowest. We haven't tested this functional against measurements on such crystals."]}, "notes": ["The moments on uranium are the spins alone, without the orbital moment, which opposes the spin and is usually as large or larger. The real moments on uranium, and their order, may be quite different, and in many such metals they vanish.", "Uranium has no stable isotope, so this crystal is radioactive.", "A partly filled f shell can have several states, which VASP didn't search, so this one may not be the lowest. We haven't tested this functional against measurements on such crystals."], "caution": "Some of these results are doubtful; see the notes after them.", "structure": {"cell": {"a": 4.879}, "sites": [["U", "4a", 0, 0, 0], ["N", "4b", 0.5, 0.5, 0.5]], "relaxed_in": "optB88-vdW", "starting_structure": "a measured one from the Crystallography Open Database", "before_relaxation": {"space_group": "Fm-3m", "cell": {"a": 4.89}, "sites": [["U", "4a", 0, 0, 0], ["N", "4b", 0.5, 0.5, 0.5]]}}, "values": {"volume_Å3_per_atom": 14.52, "density_g_per_cm3": 14.41, "formation_energy_eV_per_atom": -1.528, "band_gap_eV": 0.0, "magnetic_order": "ferromagnetic", "net_spin_moment_μB_per_formula_unit": 1.34, "largest_atomic_spin_moment_μB": 1.12}, "measured": ["Measured at an unlisted temperature: a = 4.890 Å (Monatshefte für Chemie 110, 1109, 1979; COD 1537957). The relaxed volume is 0.7% smaller."], "notes_on_the_results": {"notes": ["Relaxed UN: space group Fm-3m, 2 atoms in the primitive cell, 14.52 Å³ per atom, 14.41 g/cm³", "Neighbours: U has 6 N at 2.44 Å and 12 U at 3.45 Å [UN₆ octahedron]. N has 6 U at 2.44 Å.", "Formation energy: −1.528 eV per atom, from α-U (space group Cmcm) and N₂ molecules.", "Magnetism: ferromagnetic, with a net moment of 1.34 μB per formula unit (μ₀M = 0.538 T). The pairs that N bridges at over 140° are U–N–U at 4.88 Å (180°). The moments within atomic spheres, whose radii are about 0.4 of each atom's shortest bond and so grow with it, are U 1.12, N −0.07 μB.", "This is the lowest state found from 15 collinear starts. On the structure relaxed from parallel spins, rougher runs with fewer k-points give the states these energies in meV per U, by the share of U–U pairs that are opposed: parallel, 0; 1/3 at 3.45 Å and 1/3 at 4.88 Å, +14.1; 1/4 at 3.45 Å and half at 4.88 Å, +15.1; half at 3.45 Å and all at 4.88 Å, +37. With each relaxed and with the full k-points, the best other state of short period lies 38 meV per U higher. An order that turns over less often, as with two layers up and two down, or unevenly, as with one spin in four, lies closer to parallel spins, at +16.5 meV per U with the full k-points, but isn't counted as the best other state. At least one more order whose period is longer than the shortest in its direction lies closer too, and isn't counted either. The list leaves out further states, from +43 up.", "The fillings of the 5f orbitals in these states weren't compared, so some of the difference between them may not be a coupling of the spins. A test from parallel spins can end in the filling that they have here, and so can't rule that out.", "Band gap (optB88-vdW): none, so it is a metal. The density of states at the Fermi level, averaged over about 0.1 eV, is 1.88 per eV per atom. Its spin polarisation is 65%, in favour of the majority spin. Spin–orbit coupling, which is left out, splits the 5f bands of uranium, and DFT can miss strong correlation in them, so the real states at the Fermi level may be quite different."]}, "run_times": {"this_calculation": ["VASP, optB88-vdW single point, 21 runs: from 13 s (2 atoms, 11×11×11 k-mesh, light settings) to 3.6 min (8 atoms, 1,024 k-points, spin-polarised) on 16 vCPUs, summing to 22 min.", "The learned potential PET-OMat, finite-difference Hessian to precondition DFT's relaxation, 6 runs: from 8 s (2 atoms) to 13 s (8 atoms) on 4 vCPUs (AMD EPYC), summing to 64 s.", "VASP, optB88-vdW relaxation, 6 runs (spin-polarised, 3 steps): from 77 s (2 atoms, 12×12×12 k-mesh) to 6.0 min (4 atoms, 2,048 k-points) on 16 vCPUs, summing to 19 min.", "VASP, optB88-vdW single point with band energies (2 atoms, 16×16×16 k-mesh, bands at 132 k-points, spin-polarised): 55 s on 16 vCPUs (AMD EPYC).", "Together these used 11 vCPU-hours."]}}